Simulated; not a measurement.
{"property": "hyperfine couplings of a paramagnetic defect, as ESR and ENDOR would see them", "host": "rock-salt MgO", "formula": "MgO", "defect": "an interstitial H next to an interstitial H", "symbol": "H_i–H_i", "charge": 1, "spin_S": "1/2", "method": "Every coupling is calculated by DFT, and not measured, in the plane-wave PAW program VASP 6.6.1 (a patched build), with the tensors as in Szász, Hornos, Marsman and Gali (Phys. Rev. B 88, 075202). Each is under its method's name: the screened hybrid HSE06; DD-PBE0, an unscreened hybrid with a share of 1/ε∞ = 0.333 of exact exchange (with ε∞ from r²SCAN in our DFT code); the meta-GGA r²SCAN; or the GGA PBEsol. With less exact exchange a trapped carrier tends to spread further. The cell has 160 sites, on r²SCAN's lattice from our DFT code, with the Γ point alone, a cutoff of 405 eV and the PAW files H, Mg_pv and O. The starting structure and the spin came from an earlier search over sites, shapes and spins, in r²SCAN and HSE06 in our DFT code. HSE06 relaxed it at that spin, aiming at forces under 0.05 eV/Å. Each method was then made self-consistent at that one structure and spin, from HSE06's orbitals. The contact term includes VASP's perturbative term for the core's polarisation at O, which VASP finds with a GGA's potential in every method. It leaves out the frozen core's polarisation at Mg. The calculation is scalar-relativistic, with no spin–orbit coupling, and so has no g shift and no orbital term. It has no vibrations either. Nuclear spins, moments and abundances are from EasySpin's table, after Stone (IAEA INDC(NDS)-0658 and 0650).", "lab_check": "For nuclei other than transition-metal guests' own, the method passed its check against 73 measured couplings of 45 centres: HSE06's median error in a coupling's size was 7%, with 65 within 30%. DD-PBE0's was 7%, r²SCAN's 10% and PBEsol's 19%. HSE06's median error in 16 measured quadrupole couplings' sizes was 8%, and 58 of 71 centres had the point group of their source's model. Signs weren't checked, and many of the measured values were read from abstracts or from others' tables. Another 8 measured centres have no finished calculation.", "known_error": "In tests in HSE06 on a few centres, the largest coupling of the atom with the most spin changed by up to 7% in a cell twice as large (5 centres, in SiC, AlN, Si₃N₄ and HfO₂), by up to 3% with a higher cutoff and finer grids (9 centres), and by under 1% when relaxed further (10). In the first two of those tests, weaker couplings changed by up to 11% and 6%. All of those were at the Γ point. For five more centres in smaller cells of InGaZnO₄, In₂O₃ and ZnO, three of them at a mean-value point, the higher cutoff and finer grids changed none by over 4%. In narrower gaps the spin reaches further, and the errors are larger: for Se⁺ in Si, in PBEsol, 512 sites on a mesh changed the nearest Si's coupling by about 20%, and a weaker one by over a factor of two. Each PAW file was tested on a few small radicals or free ions, against all-electron X2C in PySCF in the same functional, with the coupling's operator by our own code. Each isotope below has VASP's error in a for the worst test with s-like spin, and for the worst with pure p or d spin, whose a comes from polarisation alone, where there was such a test. Those errors are percentages of the all-electron HSE06 value, and a positive one lies on the side away from zero. With p or d spin, much of r²SCAN's and PBEsol's difference from HSE06 in a is this error in the core's treatment, so b and the atoms' spins compare the functionals more fairly. The field gradients weren't tested in that way. Quadrupole couplings of B, Zn, Ga, Ge and In may be somewhat off. Searching 61 defects again, with three times the random moves, found a lower state at 7 of their 183 stable charges (4%).", "definitions": "Couplings are for H = S·A·I, with the state's whole spin S, and include the sign of the isotope's magnetic moment. The isotropic part a is the contact term. The axial part b is half of the dipolar principal value of largest size, so an axial tensor has a + 2b along its axis and a − b across it. At g = 2, 28.0 MHz splits a line by 1 mT. Vzz is the electric field gradient's principal value of largest size, and η is |Vxx − Vyy|/|Vzz|. In the methods other than HSE06, b and Vzz are from the principal values whose axes lie nearest to HSE06's. An atom's spin is the net spin, in electrons, of all the space that is nearer to it than to any other atom, so a vacancy's is shared among its neighbours. The parts by angular momentum are those within its PAW sphere, which misses much of a diffuse orbital and can take in some of a neighbour's. Places are in Å from the defect's middle. They and the axes are in the Cartesian frame of the primitive cell below. A small v is a vacancy.", "notes": ["In the search this charge was never the lowest, at any Fermi level in the gap, so it would be seen only out of equilibrium, as after light or irradiation."], "structure_in_HSE06": {"in_words": "One H lies between the sites, with 1 O at 1.11 Å and 1 H at 1.27 Å. One H lies between the sites, with 1 O at 1.11 Å and 1 H at 1.27 Å. Those two atoms are 1.27 Å apart.", "atoms_as_element_x_y_z_spin": ["H -0.45 0.45 0.00 0.20", "H 0.45 -0.45 0.00 0.20", "O 1.23 -1.24 0.00 0.22", "O -1.23 1.24 0.00 0.22", "Mg -1.27 -1.28 0.00 0.02", "Mg 1.27 1.28 0.00 0.02", "Mg 1.07 -1.07 2.13 0.00", "Mg -1.07 1.07 -2.13 0.00", "Mg 1.07 -1.07 -2.13 0.00", "Mg -1.07 1.07 2.13 0.00", "O -1.05 -1.05 -2.05 0.01", "O 1.05 1.05 2.05 0.01", "O 1.06 1.06 -2.05 0.01", "O -1.06 -1.06 2.05 0.01", "Mg -3.25 1.07 0.00 0.01", "Mg 3.25 -1.07 0.00 0.01", "Mg -1.07 3.25 0.00 0.01", "Mg 1.07 -3.25 0.00 0.01"]}, "spin_on_all_atoms_by_element": {"HSE06": {"H": 0.4, "Mg": 0.07, "O": 0.53}, "DD-PBE0": {"H": 0.4, "Mg": 0.06, "O": 0.54}, "r²SCAN": {"H": 0.4, "Mg": 0.06, "O": 0.53}, "PBEsol": {"H": 0.4, "Mg": 0.08, "O": 0.52}}, "isotopes": {"¹H": {"I": "1/2", "γ/2π_MHz/T": 42.577, "natural_abundance_percent": 99.9885, "tests_on_radicals": {"with s-like spin": {"all_electron_a_in_HSE06_MHz": 1440, "VASP's_error_percent": {"HSE06": 0, "r²SCAN": 1, "PBEsol": 0}}}}, "¹⁷O": {"I": "5/2", "γ/2π_MHz/T": -5.774, "Q_barn": -0.0256, "natural_abundance_percent": 0.038, "tests_on_radicals": {"with s-like spin": {"all_electron_a_in_HSE06_MHz": -275, "VASP's_error_percent": {"HSE06": 3, "r²SCAN": 15, "PBEsol": 6}}, "with pure p spin": {"all_electron_a_in_HSE06_MHz": -58.8, "VASP's_error_percent": {"HSE06": 5, "r²SCAN": 69, "PBEsol": 19}}, "VASP's_error_in_b_in_HSE06_percent": 2}}, "²⁵Mg": {"I": "5/2", "γ/2π_MHz/T": -2.608, "Q_barn": 0.199, "natural_abundance_percent": 10.0, "tests_on_radicals": {"with s-like spin": {"all_electron_a_in_HSE06_MHz": -177, "VASP's_error_percent": {"HSE06": 0, "r²SCAN": -6, "PBEsol": 0}}, "VASP's_error_in_b_in_HSE06_percent": 1}}}, "about_the_shells": "No symmetry was imposed on the runs. The approximate point group has those of the crystal's operations that keep the nearby atoms within 0.07 Å (0.2 Å in a flexible network, if its bonds match), and the main spins and their couplings within 15%, in HSE06 or on a mesh if one was run. Spins and tensors are averaged over it, since the supercell and its k-point often have less symmetry than the defect. Where they split like nuclei by more than that, the group found is too low. A shell is the nuclei of one element that lie about as far from the defect's middle and whose principal values match within about 5% of the largest, by symmetry or by chance. Its values are their mean, and its place, neighbours and axis are those of one of them. Only the defect's own atoms, those with the most spin and the most strongly coupled are given, and none that lies nearly as close to the defect's image in the next cell. The values are for one frozen structure, whose spin can be gathered on fewer atoms than ESR finds. A real centre that hops or tunnels between like distortions shows their average, and one on another of the host's sites may differ.", "approximate_point_group": "D2h", "shells": [{"nucleus": "¹H", "count": 2, "role": "the defect's own", "place_Å": "-0.45 0.45 0.00", "from_the_nearest_atom_with_the_most_spin_Å": 1.11, "neighbours": "1 O at 1.11 Å, 1 H at 1.27 Å and 2 Mg at 1.91 Å", "spin_on_each_atom": {"HSE06": 0.201, "DD-PBE0": 0.2, "r²SCAN": 0.201, "PBEsol": 0.198}, "spin_in_its_sphere_in_HSE06": {"s": 0.035, "p": 0.032}, "isotropic_a_MHz": {"HSE06": 126, "DD-PBE0": 118, "r²SCAN": 154, "PBEsol": 146}, "axial_b_MHz": {"HSE06": 43.3, "DD-PBE0": 44.4, "r²SCAN": 43.9, "PBEsol": 38.3}, "principal_values_in_HSE06_MHz": [213, 86.0, 80.0], "axis_of_b_in_HSE06": "0.71 -0.71 0.00"}, {"nucleus": "¹⁷O", "count": 2, "role": "the one with the most spin in HSE06", "place_Å": "1.23 -1.24 0.00", "neighbours": "1 H at 1.11 Å and 4 Mg at 2.02 to 2.14 Å", "spin_on_each_atom": {"HSE06": 0.223, "DD-PBE0": 0.227, "r²SCAN": 0.223, "PBEsol": 0.205}, "spin_in_its_sphere_in_HSE06": {"s": 0.022, "p": 0.187}, "isotropic_a_MHz": {"HSE06": -191, "DD-PBE0": -196, "r²SCAN": -199, "PBEsol": -179}, "core's_part_of_a_in_HSE06_MHz": 30.5, "axial_b_MHz": {"HSE06": -38.8, "DD-PBE0": -39.5, "r²SCAN": -38.8, "PBEsol": -35.4}, "principal_values_in_HSE06_MHz": [-269, -152, -152], "axis_of_b_in_HSE06": "0.71 -0.71 0.00", "quadrupole_coupling_eQVzz/h_MHz": {"HSE06": -5.3, "DD-PBE0": -5.33, "r²SCAN": -5.31, "PBEsol": -4.98}, "η_in_HSE06": 0.07}, {"nucleus": "²⁵Mg", "count": 2, "place_Å": "1.27 1.28 0.00", "from_the_nearest_atom_with_the_most_spin_Å": 2.51, "neighbours": "2 H at 1.91 Å and 4 O at 1.95 to 2.07 Å", "spin_on_each_atom": {"HSE06": 0.022, "DD-PBE0": 0.022, "r²SCAN": 0.021, "PBEsol": 0.023}, "spin_in_its_sphere_in_HSE06": {"s": 0.008, "p": 0.009, "d": 0.005}, "isotropic_a_MHz": {"HSE06": -18.5, "DD-PBE0": -18.4, "r²SCAN": -17.4, "PBEsol": -20.0}, "axial_b_MHz": {"HSE06": -1.78, "DD-PBE0": -1.79, "r²SCAN": -1.82, "PBEsol": -1.66}, "principal_values_in_HSE06_MHz": [-22.1, -16.8, -16.7], "axis_of_b_in_HSE06": "0.71 0.71 0.00", "quadrupole_coupling_eQVzz/h_MHz": {"HSE06": 3.6, "DD-PBE0": 3.64, "r²SCAN": 3.56, "PBEsol": 3.53}, "η_in_HSE06": 0.68}, {"nucleus": "¹⁷O", "count": 4, "place_Å": "-1.05 -1.05 -2.05", "from_the_nearest_atom_with_the_most_spin_Å": 3.07, "neighbours": "6 Mg at 2.07 to 2.16 Å", "spin_on_each_atom": {"HSE06": 0.014, "DD-PBE0": 0.013, "r²SCAN": 0.014, "PBEsol": 0.017}, "spin_in_its_sphere_in_HSE06": {"s": 0.001, "p": 0.01}, "isotropic_a_MHz": {"HSE06": -12.8, "DD-PBE0": -12.7, "r²SCAN": -13.3, "PBEsol": -14.3}, "core's_part_of_a_in_HSE06_MHz": 1.56, "axial_b_MHz": {"HSE06": -2.44, "DD-PBE0": -2.41, "r²SCAN": -2.55, "PBEsol": -2.64}, "principal_values_in_HSE06_MHz": [-17.7, -10.4, -10.4], "axis_of_b_in_HSE06": "0.41 0.41 0.81", "quadrupole_coupling_eQVzz/h_MHz": {"HSE06": -0.22, "DD-PBE0": -0.21, "r²SCAN": -0.21, "PBEsol": -0.23}, "η_in_HSE06": 0.03}, {"nucleus": "¹⁷O", "count": 2, "place_Å": "3.18 -3.18 0.00", "from_the_nearest_atom_with_the_most_spin_Å": 2.75, "neighbours": "6 Mg at 2.09 to 2.11 Å", "spin_on_each_atom": {"HSE06": 0.01, "DD-PBE0": 0.009, "r²SCAN": 0.011, "PBEsol": 0.012}, "spin_in_its_sphere_in_HSE06": {"s": 0.001, "p": 0.007}, "isotropic_a_MHz": {"HSE06": -8.1, "DD-PBE0": -7.82, "r²SCAN": -9.25, "PBEsol": -9.82}, "core's_part_of_a_in_HSE06_MHz": 1.09, "axial_b_MHz": {"HSE06": -1.58, "DD-PBE0": -1.53, "r²SCAN": -1.77, "PBEsol": -1.8}, "principal_values_in_HSE06_MHz": [-11.3, -6.52, -6.51], "axis_of_b_in_HSE06": "0.71 -0.71 0.00", "quadrupole_coupling_eQVzz/h_MHz": {"HSE06": 0.38, "DD-PBE0": 0.39, "r²SCAN": 0.36, "PBEsol": 0.33}, "η_in_HSE06": 0.78}, {"nucleus": "²⁵Mg", "count": 4, "place_Å": "3.25 -1.07 0.00", "from_the_nearest_atom_with_the_most_spin_Å": 2.03, "neighbours": "6 O at 2.03 to 2.14 Å", "spin_on_each_atom": {"HSE06": 0.005, "DD-PBE0": 0.005, "r²SCAN": 0.005, "PBEsol": 0.006}, "spin_in_its_sphere_in_HSE06": {"s": 0.001, "p": 0.001, "d": 0.001}, "isotropic_a_MHz": {"HSE06": -2.24, "DD-PBE0": -2.06, "r²SCAN": -2.22, "PBEsol": -2.96}, "axial_b_MHz": {"HSE06": -0.36, "DD-PBE0": -0.36, "r²SCAN": -0.37, "PBEsol": -0.34}, "principal_values_in_HSE06_MHz": [-2.96, -1.9, -1.85], "axis_of_b_in_HSE06": "0.98 0.21 0.00", "quadrupole_coupling_eQVzz/h_MHz": {"HSE06": -3.6, "DD-PBE0": -3.58, "r²SCAN": -3.71, "PBEsol": -3.31}, "η_in_HSE06": 0.69}, {"nucleus": "²⁵Mg", "count": 4, "place_Å": "1.07 -1.07 2.13", "from_the_nearest_atom_with_the_most_spin_Å": 2.14, "neighbours": "6 O at 2.06 to 2.14 Å and 1 H at 2.31 Å", "spin_on_each_atom": {"HSE06": -0.002, "DD-PBE0": -0.002, "r²SCAN": -0.002, "PBEsol": -0.001}, "isotropic_a_MHz": {"HSE06": 0.98, "DD-PBE0": 0.99, "r²SCAN": 0.96, "PBEsol": 0.83}, "axial_b_MHz": {"HSE06": -0.15, "DD-PBE0": -0.15, "r²SCAN": -0.13, "PBEsol": -0.15}, "principal_values_in_HSE06_MHz": [1.18, 1.08, 0.68], "axis_of_b_in_HSE06": "0.32 -0.32 0.89", "quadrupole_coupling_eQVzz/h_MHz": {"HSE06": 1.63, "DD-PBE0": 1.64, "r²SCAN": 1.66, "PBEsol": 1.55}, "η_in_HSE06": 0.17}], "agreement_between_methods": {"about": "Each is against HSE06. The overlap is 1 − Σ|s − s′|/Σ(|s| + |s′|) over all atoms, and is 1 where their spins are the same. The counts and the mean are over the shells above that have a principal value of 5 MHz or more in HSE06, and the mean is of the changes' sizes, in the principal value whose axis lies nearest to that of HSE06's largest.", "DD-PBE0": {"overlap_of_the_atoms'_spins": 0.99, "shells_with_the_same_sign_of_a": "5 of 5", "same_strongest_shell": true, "mean_change_in_the_largest_principal_value_percent": 2}, "r²SCAN": {"overlap_of_the_atoms'_spins": 0.99, "shells_with_the_same_sign_of_a": "5 of 5", "same_strongest_shell": true, "mean_change_in_the_largest_principal_value_percent": 8}, "PBEsol": {"overlap_of_the_atoms'_spins": 0.96, "shells_with_the_same_sign_of_a": "5 of 5", "same_strongest_shell": true, "mean_change_in_the_largest_principal_value_percent": 9}}, "host_crystal": {"space_group": "Fm-3m", "primitive_cell_Å": ["2.1019 -2.1019 0.0000", "-2.1019 0.0000 -2.1019", "2.1019 2.1019 0.0000"], "supercell_matrix": [[1, 4, 5], [-1, -2, 3], [3, -2, -1]], "nearest_image_Å": 12.6}, "run_times": ["a rough start in PBEsol or PBEsol+U, an HSE06 relaxation, and the couplings in HSE06 and then in the three other methods, in VASP (162 atoms): 2,564 s on 16 vCPUs (Intel Xeon)."]}